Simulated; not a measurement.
{"material": "amorphous SiO₂/largely crystalline HfO₂ with an oxide layer of 50% Mg and 50% Sr, at 10.9×10¹⁴ cations/cm²", "family": "thinner and thicker dipole layers between amorphous silica and largely crystalline hafnia", "design": {"dopant": "Mg", "codopant": "Sr", "share": 50, "cations": 12}, "added_cations_1e14_per_cm2": {"Mg": 5.44, "Sr": 5.44}, "method": "Learned potentials made this structure. NEP89 quenched the two films, and PET-MAD relaxed them, and then, with every mass set to 25 u, melted the middle of the stack at 5000 K, held it at 3200 K for 4.5 ps, cooled it to 1400 K in 9 ps and then to 100 K, and relaxed it. r²SCAN at 500 eV (PAW, Γ point, dipole correction) then relaxed it for up to 12 steps, towards 0.12 eV/Å. Atoms tagged 0 stayed where the potentials put them, and those tagged 2 moved as one body. The undoped stacks' and crystalline oxides' values were calculated beforehand in the DFT code, with the same PAW files. A threshold shift is the vacuum step of a blank, which is the same stack with a layer of HfO₂, less this stack's. The blank's layer has as many cations as this one. What HSE06 adds to the blank is taken from a blank with eight. No cell was tested for whether bonds still join the silica to the hafnia.", "check_against_measurements": "At this dose the method failed its check. With La, Al and Y, mean shifts from the blank were 0.37 V off, where predicting no shift gives 0.29, though the three came out in the measured order. From the stack with no layer, which wasn't the check's zero, they were 0.20 V off. The measured values were interpolated or scaled from other doses, and the other elements and quantities are unchecked at this one. Measured with Mg alone, in other stacks: −0.2 V (Ritzenthaler et al., ICICDT 2015) and −0.5 V (Sato et al., VLSI Symposium 2008), both at unknown doses. Measured with Sr alone, in other stacks: the most negative of five caps of unknown dose (Kirsch et al., Applied Physics Letters, 2008), whose shifts were 0.25 to 0.6 V in size (Sivasubramani et al., VLSI Symposium 2007).", "limits": "There is no silicon channel, gate metal or fixed charge, and the layer was put at the interface by hand. The potentials have no explicit long-range electrostatics. PET-MAD's energies favour large dipoles more than r²SCAN's do, so it probably exaggerates differences between layers. The slab's free faces can set its gap. The melt's height is fixed by an assumed volume for each oxide, which the added thickness mostly repeats.", "note": "This is one small glass. Its step scatters from glass to glass by 0.6 to 1.2 V, depending on the layer, so only the mean of many is a prediction. A state's shares are as the DFT code divides it among the atoms, and another division would give other shares.", "zero_of_the_shifts": "The blank only adds HfO₂ to HfO₂, which should shift nothing, yet its vacuum step lies 0.41 ± 0.05 V from that of the stack with no layer, for an unknown cause. So the zero of these shifts is unsure by about that much, and those from the blank were mostly more negative than the measured ones.", "threshold_shift_of_all_cells_V": {"mean": -1.234, "standard_error": 0.091, "cells": 128, "mean_from_the_stack_with_no_layer": -0.824}, "r2SCAN": {"vacuum_step_hafnia_less_silica_eV": 0.425, "slab_gap_eV": 3.71, "highest_filled_state_shares": {"O": 0.95, "Si": 0.0, "Hf": 0.04, "Mg": 0.0, "Sr": 0.0}, "lowest_empty_state_shares": {"O": 0.67, "Si": 0.22, "Hf": 0.01, "Mg": 0.04, "Sr": 0.07}, "threshold_shift_V": -1.782, "largest_force_left_eV_per_angstrom": 0.112, "dopants": {"Mg": {"effective_coordination_number": 4.25, "oxygen_bond_angstrom": 2.01, "share_of_its_oxygens_on_Si": 0.75, "share_of_its_oxygens_on_Hf": 0.25}, "Sr": {"effective_coordination_number": 5.5, "oxygen_bond_angstrom": 2.546, "share_of_its_oxygens_on_Si": 0.45, "share_of_its_oxygens_on_Hf": 0.64}}, "Si_O_Si_bridges": 40, "oxygens_on_one_Si": 16, "O_O_bonds": 0}, "structure_from_the_learned_potentials": {"cell_angstrom": [10.5, 10.5, 29.0], "elements": "O Si O Si O O O Si Si Si Si O O O O O O O Si O O O O O O O O Si Si O O O Si Si Si Si O O O O O Si O Si Si O O Si O O O Si Si Si O O Si O O O O O O O O O O Si Si O O Si O O O O Hf O Hf O Hf O O O O O O O Hf O O O O Hf O Hf Hf Hf Hf Hf O O O O O O O O Hf Hf O O O O O O O O Hf Hf O O Hf O Hf O O Hf O Hf O Hf O O Hf O Hf O Hf Hf O Hf O O Mg O Sr O O O O O O Sr Mg Sr O O Sr O Mg O Mg Mg Mg Sr O Sr", "tags": "111000110111011110001100110111010010110011110001111000000001000001000001122112111111121221121221221122221211112111222112122222222112112122121122111111111111111111111111", "positions_angstrom": [[3.336, 4.344, 13.907], [3.338, 0.637, 11.829], [6.288, 2.938, 9.335], [8.991, 2.382, 6.16], [5.299, 9.043, 7.059], [9.316, 6.219, 5.074], [4.106, 9.702, 11.297], [8.322, 1.568, 11.711], [4.609, 7.704, 7.642], [8.773, 7.213, 12.795], [5.862, 1.232, 13.452], [1.343, 10.369, 9.831], [9.418, 9.768, 7.422], [9.737, 0.958, 12.172], [7.011, 5.496, 9.501], [5.72, 4.414, 11.562], [4.406, 5.002, 9.402], [3.86, 3.095, 7.948], [1.38, 1.75, 6.519], [6.755, 5.609, 5.067], [8.199, 3.086, 12.052], [4.439, 7.906, 9.319], [10.026, 8.776, 5.073], [5.055, 3.831, 5.808], [0.177, 3.371, 11.039], [6.983, 0.784, 12.262], [8.08, 2.36, 7.514], [5.87, 4.432, 9.979], [0.459, 4.665, 10.154], [0.878, 5.996, 10.993], [10.437, 7.407, 7.272], [8.196, 1.218, 10.046], [5.292, 5.45, 5.74], [2.692, 6.386, 6.091], [2.508, 0.694, 9.175], [8.342, 5.941, 8.7], [7.681, 8.098, 11.996], [9.69, 5.282, 9.313], [0.071, 2.704, 6.432], [8.96, 0.892, 5.456], [1.814, 4.27, 9.343], [3.716, 8.143, 10.831], [0.746, 3.365, 13.909], [0.576, 7.586, 10.966], [9.948, 10.167, 5.923], [8.339, 5.241, 7.259], [8.464, 3.611, 5.241], [7.304, 1.795, 8.804], [10.322, 7.9, 12.39], [1.4, 5.82, 15.008], [4.472, 1.41, 12.618], [4.161, 2.634, 6.425], [5.199, 0.071, 7.574], [8.218, 5.172, 5.64], [0.951, 0.298, 5.921], [2.693, 2.35, 5.754], [10.4, 7.28, 5.641], [2.547, 5.174, 7.184], [3.906, 0.121, 8.552], [10.261, 8.277, 9.74], [8.208, 7.57, 8.541], [5.4, 6.366, 7.107], [3.919, 6.022, 5.057], [6.625, 0.3, 8.282], [1.715, 1.569, 8.082], [3.006, 1.578, 10.5], [4.995, 1.237, 6.448], [9.597, 8.398, 8.272], [3.162, 4.442, 8.512], [3.12, 7.67, 6.985], [1.366, 6.71, 5.239], [1.904, 4.267, 14.668], [2.905, 0.07, 19.638], [1.938, 9.782, 23.939], [1.939, 6.284, 23.943], [3.985, 8.082, 15.35], [9.873, 4.562, 19.737], [1.936, 2.782, 23.939], [0.581, 6.817, 16.704], [0.678, 4.56, 18.222], [1.102, 1.021, 19.617], [6.532, 7.254, 16.883], [8.35, 3.488, 19.063], [8.443, 6.389, 19.324], [6.151, 2.448, 20.258], [4.343, 4.535, 21.93], [10.372, 8.294, 18.016], [9.592, 4.54, 21.928], [3.088, 8.033, 23.515], [2.011, 3.43, 16.092], [4.756, 8.1, 18.414], [9.596, 8.032, 21.93], [7.917, 9.023, 19.624], [3.085, 1.033, 23.512], [6.863, 1.035, 22.126], [9.793, 10.009, 16.729], [0.502, 9.782, 22.41], [5.753, 6.284, 22.414], [6.689, 7.517, 18.928], [4.286, 6.898, 16.84], [9.589, 1.039, 21.927], [1.618, 4.535, 22.125], [9.629, 9.786, 23.878], [9.627, 2.787, 23.879], [10.02, 0.815, 15.31], [9.63, 6.284, 23.885], [0.116, 0.795, 17.957], [0.404, 6.384, 20.313], [9.67, 7.986, 19.843], [6.398, 4.202, 19.022], [6.867, 4.536, 22.124], [6.727, 4.503, 17.079], [8.479, 4.234, 14.626], [5.709, 10.116, 20.254], [4.339, 1.034, 21.929], [7.19, 6.284, 23.942], [4.38, 9.785, 23.887], [2.433, 6.57, 17.732], [4.26, 1.586, 19.605], [8.334, 1.035, 23.511], [0.43, 9.653, 20.317], [4.38, 6.282, 23.883], [8.339, 8.033, 23.514], [1.622, 8.034, 22.123], [3.085, 4.532, 23.513], [7.186, 2.786, 23.94], [6.87, 8.033, 22.125], [5.749, 2.785, 22.413], [7.188, 9.783, 23.94], [7.138, 0.568, 19.385], [9.413, 5.826, 16.67], [5.75, 9.783, 22.414], [5.906, 5.993, 19.943], [8.326, 7.314, 14.375], [0.5, 2.785, 22.41], [7.919, 10.441, 17.482], [8.337, 4.535, 23.513], [1.614, 1.034, 22.123], [7.704, 5.703, 15.669], [0.502, 6.285, 22.414], [0.343, 2.806, 20.326], [2.661, 4.154, 17.848], [4.345, 8.04, 21.932], [4.376, 2.784, 23.882], [7.073, 4.213, 13.105], [6.079, 2.651, 14.169], [2.808, 8.17, 19.868], [5.568, 1.104, 18.186], [5.952, 5.544, 14.241], [0.454, 8.52, 15.643], [1.972, 0.46, 12.676], [4.104, 4.944, 16.59], [4.436, 3.662, 18.887], [9.8, 3.1, 16.448], [5.02, 4.003, 15.165], [5.606, 9.922, 16.588], [2.108, 8.13, 11.018], [2.47, 2.318, 18.759], [1.96, 8.225, 13.878], [5.779, 10.425, 14.363], [0.691, 1.381, 10.947], [8.812, 5.698, 12.319], [0.461, 1.323, 13.737], [9.731, 4.082, 12.841], [4.49, 5.352, 12.71], [6.786, 9.395, 10.428], [4.323, 7.186, 11.97], [5.97, 8.056, 13.757]]}, "structure_after_r2SCAN": {"cell_angstrom": [10.5, 10.5, 29.0], "elements": "O Si O Si O O O Si Si Si Si O O O O O O O Si O O O O O O O O Si Si O O O Si Si Si Si O O O O O Si O Si Si O O Si O O O Si Si Si O O Si O O O O O O O O O O Si Si O O Si O O O O Hf O Hf O Hf O O O O O O O Hf O O O O Hf O Hf Hf Hf Hf Hf O O O O O O O O Hf Hf O O O O O O O O Hf Hf O O Hf O Hf O O Hf O Hf O Hf O O Hf O Hf O Hf Hf O Hf O O Mg O Sr O O O O O O Sr Mg Sr O O Sr O Mg O Mg Mg Mg Sr O Sr", "tags": "111000110111011110001100110111010010110011110001111000000001000001000001122112111111121221121221221122221211112111222112122222222112112122121122111111111111111111111111", "positions_angstrom": [[3.492, 4.322, 13.876], [3.44, 0.677, 11.793], [6.283, 2.923, 9.326], [8.991, 2.382, 6.16], [5.299, 9.043, 7.059], [9.316, 6.219, 5.074], [4.188, 9.743, 11.241], [8.415, 1.594, 11.676], [4.609, 7.704, 7.642], [8.9, 7.224, 12.736], [5.956, 1.242, 13.401], [1.356, 10.399, 9.85], [9.418, 9.768, 7.422], [9.834, 1.014, 12.157], [7.002, 5.486, 9.466], [5.77, 4.42, 11.546], [4.408, 4.992, 9.4], [3.86, 3.095, 7.948], [1.38, 1.75, 6.519], [6.755, 5.609, 5.067], [8.269, 3.119, 11.962], [4.481, 7.905, 9.306], [10.026, 8.776, 5.073], [5.055, 3.831, 5.808], [0.233, 3.416, 11.037], [7.107, 0.776, 12.252], [8.08, 2.36, 7.514], [5.877, 4.42, 9.967], [0.479, 4.699, 10.134], [0.98, 6.05, 10.888], [10.437, 7.407, 7.272], [8.241, 1.219, 10.015], [5.292, 5.45, 5.74], [2.692, 6.386, 6.091], [2.52, 0.706, 9.174], [8.342, 5.941, 8.7], [7.798, 8.097, 11.932], [9.696, 5.3, 9.305], [0.071, 2.704, 6.432], [8.96, 0.892, 5.456], [1.8, 4.245, 9.297], [3.789, 8.177, 10.821], [0.896, 3.373, 13.84], [0.655, 7.63, 10.926], [9.948, 10.167, 5.923], [8.339, 5.241, 7.259], [8.464, 3.611, 5.241], [7.313, 1.791, 8.804], [10.43, 7.927, 12.356], [1.551, 5.814, 14.941], [4.606, 1.471, 12.509], [4.161, 2.634, 6.425], [5.199, 0.071, 7.574], [8.218, 5.172, 5.64], [0.951, 0.298, 5.921], [2.693, 2.35, 5.754], [10.4, 7.28, 5.641], [2.547, 5.174, 7.184], [3.906, 0.121, 8.552], [10.299, 8.304, 9.715], [8.208, 7.57, 8.541], [5.4, 6.366, 7.107], [3.919, 6.022, 5.057], [6.625, 0.3, 8.282], [1.715, 1.569, 8.082], [3.039, 1.609, 10.474], [4.995, 1.237, 6.448], [9.597, 8.398, 8.272], [3.162, 4.442, 8.512], [3.12, 7.67, 6.985], [1.366, 6.71, 5.239], [2.053, 4.26, 14.618], [3.132, 0.102, 19.53], [2.189, 9.822, 23.84], [2.19, 6.324, 23.844], [4.144, 8.059, 15.29], [10.094, 4.619, 19.653], [2.187, 2.821, 23.84], [0.766, 6.811, 16.668], [0.87, 4.653, 18.106], [1.32, 1.059, 19.526], [6.723, 7.214, 16.799], [8.582, 3.561, 18.922], [8.666, 6.451, 19.231], [6.404, 2.476, 20.142], [4.594, 4.574, 21.83], [10.599, 8.318, 17.938], [9.844, 4.58, 21.829], [3.34, 8.073, 23.416], [2.167, 3.422, 16.036], [4.984, 8.151, 18.32], [9.847, 8.072, 21.831], [8.144, 9.078, 19.531], [3.336, 1.072, 23.413], [7.115, 1.075, 22.027], [9.967, 10.004, 16.674], [0.754, 9.822, 22.31], [6.005, 6.324, 22.315], [6.917, 7.558, 18.844], [4.485, 6.901, 16.787], [9.84, 1.078, 21.828], [1.869, 4.574, 22.026], [9.88, 9.826, 23.778], [9.878, 2.826, 23.78], [10.188, 0.824, 15.277], [9.882, 6.324, 23.786], [0.237, 0.814, 17.922], [0.634, 6.428, 20.215], [9.894, 8.038, 19.77], [6.592, 4.206, 18.912], [7.119, 4.575, 22.024], [6.879, 4.44, 16.942], [8.626, 4.23, 14.533], [5.92, 10.171, 20.142], [4.59, 1.073, 21.83], [7.441, 6.323, 23.843], [4.631, 9.825, 23.788], [2.642, 6.616, 17.661], [4.47, 1.621, 19.522], [8.586, 1.074, 23.412], [0.674, 9.683, 20.217], [4.631, 6.321, 23.784], [8.59, 8.073, 23.414], [1.874, 8.073, 22.024], [3.336, 4.571, 23.414], [7.438, 2.826, 23.841], [7.121, 8.072, 22.026], [6.001, 2.825, 22.314], [7.44, 9.822, 23.841], [7.338, 0.598, 19.268], [9.573, 5.853, 16.585], [6.002, 9.823, 22.315], [6.141, 6.012, 19.816], [8.453, 7.321, 14.306], [0.751, 2.824, 22.311], [8.068, 10.421, 17.351], [8.588, 4.574, 23.414], [1.865, 1.073, 22.024], [7.875, 5.699, 15.609], [0.753, 6.325, 22.314], [0.595, 2.868, 20.214], [2.846, 4.169, 17.775], [4.596, 8.079, 21.833], [4.628, 2.823, 23.782], [7.17, 4.224, 13.055], [6.219, 2.645, 14.115], [3.026, 8.213, 19.77], [5.774, 1.186, 18.074], [6.088, 5.56, 14.18], [0.61, 8.503, 15.562], [2.095, 0.48, 12.657], [4.277, 4.948, 16.54], [4.61, 3.712, 18.864], [9.93, 3.095, 16.455], [5.213, 4.008, 15.152], [5.702, 9.969, 16.544], [2.186, 8.176, 10.964], [2.675, 2.305, 18.595], [2.114, 8.218, 13.84], [5.792, 10.43, 14.287], [0.793, 1.46, 10.968], [8.957, 5.717, 12.235], [0.605, 1.351, 13.724], [9.82, 4.085, 12.848], [4.598, 5.394, 12.722], [6.84, 9.41, 10.438], [4.399, 7.237, 11.966], [6.13, 8.069, 13.743]]}, "run_times": ["melt and quench of 2 cells with the learned potential PET-MAD, 64 runs (168 atoms): 3,238 to 5,884 s each on 4 vCPUs (AMD EPYC, Intel Xeon).", "r²SCAN relaxation, 128 runs (168 atoms): 125 to 979 s each on 16 vCPUs (AMD EPYC, Intel Xeon).", "HSE06 single point, 4 runs (168 atoms): 448 to 914 s each on 16 vCPUs (AMD EPYC, Intel Xeon)."]}